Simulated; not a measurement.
{"formula": "ZrRh3", "space_group": "Pm-3m", "property": "sound speeds, the Debye temperature, and rough estimates of the thermal conductivity", "method": {"name": "Christoffel's equation for sound, starting from the crystal as relaxed in OFR2", "program": "VASP 6.6.1", "run_in": "OFR2", "by_quantity": ["Debye temperature, longitudinal speed of sound, transverse speed of sound: OFR2, from the elastic constants"], "in_general": "The elastic constants, from strained cells in the ground state's own method, give the speeds and the Debye temperature. Cahill's model gives the conductivity of a glass, and Slack's formula a rough one for the crystal, with no scattering calculated and the anharmonicity guessed from Poisson's ratio. In our test on 51 measured crystals, with r²SCAN's elastic constants, Slack's was typically off by a factor of 2.6, either way. The ground state's own program gives the stresses. Our own scripts fit the elastic constants to them, and apply the published formulas."}, "structure": {"cell": {"a": 3.916}, "sites": [["Zr", "1a", 0, 0, 0], ["Rh", "3c", 0, 0.5, 0.5]], "relaxed_in": "OFR2", "starting_structure": "a measured one from the Crystallography Open Database"}, "values": {"longitudinal_sound_speed_of_a_polycrystal_in_km/s": 6.01, "shear_sound_speed_of_a_polycrystal_in_km/s": 3.34, "Debye_mean_of_the_sound_speeds_in_km/s": 3.7, "highest_sound_speed_in_any_direction_in_km/s": 6.32, "lowest_sound_speed_in_any_direction_in_km/s": 2.83, "acoustic_impedance_of_a_polycrystal_in_MRayl": 66.5, "Debye_temperature_from_the_elastic_constants_in_K": 447, "least_lattice_thermal_conductivity_at_300_K_by_Cahill's_model_in_W/(m_K)": 1.01, "lattice_thermal_conductivity_at_300_K_by_Slack's_formula_in_W/(m_K)": null}, "notes_on_the_results": {"notes": ["Sound, from the elastic constants by VASP's OFR2: in a polycrystal 6.01 km/s lengthwise and 3.34 in shear, from a bulk modulus of 235 GPa, a shear modulus of 124 GPa and a density of 11.06 g/cm³. Its acoustic impedance is 66.5 MRayl.", "The three waves' speeds in km/s are 5.65, 3.74 and 3.74 along a. Over all directions they range from 2.83 to 6.32.", "Debye temperature: 447 K, from a mean speed of 3.70 km/s, which is over the single crystal's directions and weights the slowest waves most.", "Cahill's model gives 1.01 W/(m K) at 300 K for the conductivity that its lattice would have as a glass, which is roughly the least that it could have.", "In OFR2 it is a metal, whose electrons carry and scatter heat, so Slack's estimate is left out."]}, "run_times": {"this_calculation": ["The learned potential PET-OMat, finite-difference Hessian to precondition DFT's relaxation, 2 runs (4 atoms): 1 s each on 4 vCPUs (Intel Xeon).", "VASP, OFR2 relaxation in a fixed cell for the elastic constants, 2 runs (4 atoms, 19×19×19 k-mesh, 1 step): 47 to 58 min each on 32 vCPUs (AMD EPYC).", "Together these used 56 vCPU-hours."]}}